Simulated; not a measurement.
{"formula": "CaCu2", "space_group": "Imma", "property": "plasma frequency and Fermi velocity", "method": {"name": "r²SCAN", "program": "The DFT code and BoltzTraP2 26.3.1", "known_error": "In our tests on 28 metals, its plasma frequencies missed the measured ones by 13% in the median and were mostly too high, most of all in the magnets Fe and FeSn, at 1.7 and 2.6 times the measured."}, "notes": ["BoltzTraP2 interpolated the bands from 712 irreducible k-points. The sums over the Fermi surface are at 300 K, without spin–orbit coupling. The plasma frequency is Drude's, unscreened. All electrons are taken to have one mean free path λ, which isn't calculated. Correlations that make electrons heavier are left out."], "structure": {"cell": {"a": 4.302, "b": 6.996, "c": 7.253}, "sites": [["Ca", "4e", 0, 0.25, 0.0507], ["Cu", "8h", 0, 0.0651, 0.6629]], "relaxed_in": "r²SCAN", "starting_structure": "a calculated one from the Open Quantum Materials Database"}, "values": {"plasma_frequency_eV": 4.99, "rms_fermi_velocity_1e5_m_per_s": 7.05, "resistivity_times_mean_free_path_1e-16_ohm_m2": 14.4, "lowest_plasma_frequency_eV": 4.47, "highest_plasma_frequency_eV": 5.55, "resistivity_times_mean_free_path_along_best_axis_1e-16_ohm_m2": 11.7, "resistivity_times_mean_free_path_along_worst_axis_1e-16_ohm_m2": 17.7}, "ground_state": {"method": "r²SCAN", "program": "dft", "energy_above_hull_meV_per_atom": 21, "magnetic_order": "none"}, "notes_on_the_results": {"notes": ["The plasma frequency is 5.55 eV along a, 4.88 along c and 4.47 along b, with a root mean square of 4.99. On their own k-mesh, these sums have 0.35 states per eV and atom at the Fermi level.", "The resistivity times λ is 11.7 × 10⁻¹⁶ Ω m² along a, 15.2 along c and 17.7 along b, with a harmonic mean of 14.4."]}, "run_times": {"this_property": ["r²SCAN single point with band energies (6 atoms, 384 k-points, bands at 136 k-points): 19 s on 4 vCPUs (AMD EPYC).", "r²SCAN single point with band energies, 4 runs (6 atoms, 384 k-points): from 8 s to 11 s (both of those: bands at 320 k-points) on 16 vCPUs (AMD EPYC), summing to 39 s.", "BoltzTraP2, band interpolation and Boltzmann transport, 3 runs (6 atoms, 4 bands): from 5 s (136 irreducible k-points) to 8 s (712 irreducible k-points) on 4 vCPUs (AMD EPYC), summing to 20 s.", "Together these used 13 vCPU-minutes."]}}